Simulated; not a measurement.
{"formula": "NbPd2", "space_group": "Immm", "property": "surface energy and work function", "of": {"face": "(0 1 1)", "termination": "Pd, with Nb at 1.19 Å beneath it as cut"}, "method": {"name": "r²SCAN on a slab", "program": "dft", "known_error": "In our r²SCAN tests, work functions were 0.2 eV too low on average and up to 0.7 (37 faces of 16 crystals), and five elements' mean surface energies within 21% of measurement; compounds' are untested."}, "notes": ["The surface stress is rough: in our test on one face of a metal, it went from 0.8 to 1.9 N/m with the mesh and the thickness.", "The cut breaks 30.5 Nb–Pd (2.80 Å) and 22.9 Pd–Pd (2.80 Å) bonds per nm², for the two new faces together.", "The slab is bare and stoichiometric. A learned potential (PET-OMat) chose its cut and starting positions, from which r²SCAN relaxed it. A reconstruction may have been missed, and no other thickness was tried."], "values": {"surface_energy_J_per_m2": 2.34, "work_function_eV": 4.78, "tensile_surface_stress_averaged_over_directions_N_per_m": 3.3, "outer_atoms_move_out_from_slab_middle_A": {"Pd": -0.04}}, "structure": {"cell": {"a": 2.827, "b": 3.93, "c": 8.41}, "sites": [["Nb", "2a", 0, 0, 0], ["Pd", "4i", 0, 0, 0.3336]], "relaxed_in": "r²SCAN", "starting_structure": "a calculated one from the Materials Project", "slab": {"atoms": 12, "thickness_A": 14.2, "surface_cell": {"a": 2.83, "b": 4.85, "gamma": 73.1}}}, "ground_state": {"method": "r²SCAN", "program": "dft", "energy_above_hull_meV_per_atom": 0, "magnetic_order": "none"}, "run_times": {"this_property": ["The learned potential PET-OMat, first guess at the structure, which DFT may not use (3 atoms): 15 s on 4 vCPUs (AMD EPYC).", "The learned potential PET-OMat, screening and relaxations of candidate slabs, 3 runs (at most 112 atoms): from 18 s (1 face) to 48 s (13 faces) on 16 vCPUs, summing to 85 s.", "r²SCAN relaxation in a fixed cell, 3 runs (cell with vacuum): from 29 s (12 atoms, 130 k-points, 4 steps) to 70 s (21 atoms, 64 k-points, 3 steps) on 16 vCPUs, summing to 2.2 min.", "r²SCAN single point, 3 runs (cell with vacuum): from 27 s (12 atoms, 280 k-points) to 58 s (12 atoms, 240 k-points) on 16 vCPUs (Intel Xeon), summing to 2.1 min.", "r²SCAN single point, 3 runs (3 atoms): from 33 s (4,176 k-points) to 55 s (4,560 k-points) on 4 vCPUs (AMD EPYC), summing to 2.3 min.", "Together these used 1.7 vCPU-hours.", "These runs were for 3 cuts of its faces together."]}}